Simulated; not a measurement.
{"formula": "YAl3", "space_group": "P6_3/mmc", "property": "relaxed structure and ground state", "method": {"name": "B3LYP", "program": "dft", "in_general": "The crystal is relaxed with density functional theory in a plane-wave PAW code, using B3LYP, a hybrid functional that was fitted to molecules, with a fifth of exact exchange, with spin. DFT starts from a learned potential's guess (PET-MAD or PET-OMat) where that lies near the starting structure, and from the starting structure too where the guess goes far. A few collinear magnetic orders are tried wherever a moment survives, and the relaxation keeps the starting symmetry unless such an order lowers it. All this is at 0 K, for perfectly ordered crystals, without zero-point energy, spin–orbit coupling, a Hubbard U or long-range dispersion forces. Here r²SCAN relaxes each crystal first and searches its magnetic orders. B3LYP then relaxes it again on a coarser k-mesh, and its energy is corrected to the usual mesh by the change that r²SCAN shows between the two. In HSE06, where we tested it, that leaves an error of about 2 meV per atom in an insulator, and up to 20 in a metal. Where both functionals give a crystal no moments and a gap of over 0.15 eV, and r²SCAN shows that the coarser mesh displaces its structure, that is corrected in the same way."}, "notes": ["B3LYP began from r²SCAN's result, and ran on a coarser k-mesh. Its energy is corrected to the usual mesh by the change that r²SCAN shows between the two, which in a metal leaves it uncertain by 5 to 20 meV per atom."], "structure": {"cell": {"a": 6.343, "c": 4.65}, "sites": [["Y", "2c", "1/3", "2/3", 0.25], ["Al", "6h", 0.8566, 0.7132, 0.25]], "relaxed_in": "B3LYP", "starting_structure": "a calculated one from the Materials Project", "before_relaxation": {"space_group": "P6_3/mmc", "cell": {"a": 6.266, "c": 4.595}, "sites": [["Y", "2c", "1/3", "2/3", 0.25], ["Al", "6h", 0.8548, 0.7096, 0.25]]}}, "values": {"volume_Å3_per_atom": 20.25, "density_g_per_cm3": 3.48, "formation_energy_eV_per_atom": -0.533, "band_gap_eV": 0.0, "magnetic_order": "none"}, "notes_on_the_results": {"notes": ["Relaxed YAl₃: space group P6_3/mmc, 8 atoms in the primitive cell, 20.25 Å³ per atom, 3.48 g/cm³", "Neighbours: Y has 12 Al (6 at 3.12 and 6 at 3.18 Å) [anticuboctahedron]. Al has 6 Al (2 at 2.73 and 4 at 2.81 Å) and 4 Y (2 at 3.12 and 2 at 3.18 Å).", "Formation energy: −0.533 eV per atom, from hcp Y (space group P6_3/mmc, antiferromagnetic in the lowest state that our search found in B3LYP, unlike the real metal) and fcc Al (space group Fm-3m).", "Magnetism: no moments.", "r²SCAN had relaxed the crystal to 19.63 Å³ per atom.", "Band gap (B3LYP): none, so it is a metal."]}, "run_times": {"this_calculation": ["r²SCAN single point, 6 runs (8 atoms): from 3 s (96 k-points) to 5 s (704 k-points) on 4 vCPUs, summing to 26 s.", "r²SCAN relaxation, 2 runs (8 atoms): 7 s (288 k-points, 4 steps) and 8 s (704 k-points, 5 steps) on 4 vCPUs.", "B3LYP relaxation (8 atoms, 96 k-points, 5 steps): 64 s on 16 vCPUs (Intel Xeon).", "Together these used 20 vCPU-minutes."]}}